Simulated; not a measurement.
{"formula": "LiBiSeS", "space_group": "R3m", "property": "effective masses", "method": {"name": "r²SCAN without spin–orbit coupling or phonons, as the bare bands' conductivity masses, averaged over each edge's carriers at 300 K", "program": "The DFT code and BoltzTraP2 26.3.1"}, "notes": ["A carrier's mass is the harmonic mean over directions.", "The distance to the next band is the least at one k-point, among the states within 0.1 eV of the edge.", "Spin–orbit coupling on its heavy atoms can change the masses markedly.", "Coordinates of k are in the reciprocal axes of the conventional cell.", "The remaining notes are on the crystal's structure and ground state.", "Without spin–orbit coupling, the gap in r²SCAN of a compound of Pb, Bi or Po can be far wider than the real one, as it is in PbTe and Bi₂Te₃.", "With spin–orbit coupling a gap in r²SCAN is usually too narrow, so it needn't be nearer the real one than the gap without."], "caution": "Some of these results are doubtful; see the notes after them.", "values": {"electron_mass_mₑ": 0.27, "electron_masses_by_direction_mₑ": {"in the ab plane": 0.19, "along c": 2.2}, "electron_density_of_states_mass_mₑ": 0.4, "effective_density_of_conduction_states_at_300_K_per_cm3": 6.3e+18, "conduction_bottom_at": "zone-boundary point k = (0, 0, 1.5)", "distance_to_the_next_conduction_band_eV": 1.0, "hole_mass_mₑ": 0.96, "hole_masses_by_direction_mₑ": {"in the ab plane": 1.3, "along c": 0.62}, "hole_density_of_states_mass_mₑ": 1.8, "effective_density_of_valence_states_at_300_K_per_cm3": 6.1e+19, "valence_top_at": "zone-boundary point k = (0, 0, 1.5)", "distance_to_the_next_valence_band_eV": 0.76}, "structure": {"cell": {"a": 4.038, "c": 19.473}, "sites": [["Li", "3a", 0, 0, 0], ["Bi", "3a", 0, 0, 0.4891], ["Se", "3a", 0, 0, 0.2453], ["S", "3a", 0, 0, 0.7372]], "relaxed_in": "r²SCAN", "starting_structure": "a calculated one from the Open Quantum Materials Database"}, "ground_state": {"method": "r²SCAN", "program": "dft", "energy_above_hull_meV_per_atom": 10, "magnetic_order": "none"}, "notes_on_the_results": {"on_the_method": {"known_error": "Spin–orbit coupling takes much of this crystal's gap, so these masses can be far off, which our tests don't cover."}}, "run_times": {"this_property": ["r²SCAN single point with band energies, 6 runs (4 atoms, 108 k-points): from 4 s (bands at 1 k-point) to 14 s (bands at 320 k-points) on 4 vCPUs (Intel Xeon), summing to 65 s.", "BoltzTraP2, band interpolation and Boltzmann transport (4 atoms, 2 bands, 572 irreducible k-points): 7 s on 4 vCPUs (AMD EPYC).", "Together these used 4.8 vCPU-minutes."]}}